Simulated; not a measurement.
{"formula": "BaCa2Si3O9", "space_group": "P-1", "property": "point defect", "of": {"defect": "Co on Ca's site", "site": ["Ca", "2i", 0.2749, 0.2208, 0.4891]}, "method": {"name": "HSE06 supercell at one k-point, with the atoms held where r²SCAN left them after a search in PBEsol, and corrected for its size", "program": "VASP 6.6.1, with our DFT code for the band gap and the permittivities, and pydefect 0.10.1 for the correction", "known_error": "Twelve levels of V to Ni in five semiconductors, none an oxide or halide, lay 0.2 eV too near the valence band on average and up to 0.75."}, "notes": ["VASP then ran HSE06 on five of the defect's structures and on the perfect cell, with the atoms held. Those are the states that were stable in r²SCAN or might become so, with any other spin that lay lowest in PBEsol but that neither of the two could hold, and the hybrid hasn't tested any other charge. The valence-band top is the perfect cell's highest level, moved by r²SCAN's step from its k-point to the true top, and the gap of 6.5 eV is HSE06's by our DFT code.", "Where Co has a partly filled d or f shell, its levels are less sure, since its structures and spins come from semilocal functionals, and a hybrid too can misplace such a shell.", "Only the nearest neighbours are listed, so longer bonds may be left out.", "The remaining notes are on the crystal's structure and ground state.", "The gap in r²SCAN is typically 20 to 30% too narrow, by our tests."], "caution": "Some of these results are doubtful; see the notes after them.", "values": {"host_band_gap_eV": 6.51, "stable_charges": [1, 0, -1], "transition_levels": [{"charges": "+1/0", "above_valence_band_eV": 1.19, "below_conduction_band_eV": 5.32}, {"charges": "0/-1", "above_valence_band_eV": 5.12, "below_conduction_band_eV": 1.4}]}, "structure": {"cell": {"a": 6.693, "b": 6.759, "c": 9.622, "alpha": 88.28, "beta": 69.79, "gamma": 77.73}, "sites": [["Ba", "2i", 0.1691, 0.4515, 0.1514], ["Ca", "2i", 0.2261, 0.9379, 0.8277], ["Ca", "2i", 0.2749, 0.2208, 0.4891], ["Si", "2i", 0.2306, 0.7351, 0.4809], ["Si", "2i", 0.2917, 0.9413, 0.1951], ["Si", "2i", 0.3766, 0.4036, 0.7764], ["O", "2i", 0.0385, 0.6407, 0.5866], ["O", "2i", 0.138, 0.8618, 0.3548], ["O", "2i", 0.1534, 0.0087, 0.0892], ["O", "2i", 0.2275, 0.601, 0.8755], ["O", "2i", 0.2337, 0.2669, 0.7366], ["O", "2i", 0.337, 0.8729, 0.5557], ["O", "2i", 0.4001, 0.1134, 0.2328], ["O", "2i", 0.4252, 0.5454, 0.3722], ["O", "2i", 0.4826, 0.7298, 0.1242]], "relaxed_in": "r²SCAN", "starting_structure": "a measured one from the Crystallography Open Database"}, "ground_state": {"method": "r²SCAN", "program": "our DFT code", "energy_above_hull_meV_per_atom": 0, "magnetic_order": "none"}, "notes_on_the_results": {"notes": ["Charges from +3 to −1 were calculated, in a supercell of 90 atoms whose images lie 10.5 Å apart. There, at one mean-value k-point, away from Γ, VASP relaxed 29 defect structures with PBEsol, and then, with r²SCAN, the best at each charge that the defect held. A relaxation stops, often at its first step in the second functional, once it is predicted to gain under 4 meV more in the first or 8 meV in the second, and that gain is counted. One that runs out of steps may have up to 50 meV left. The size correction (after Kumagai and Oba) uses a static permittivity of 8.8 to 12.1 by axis. Of two sites it is on the one that is lowest at a charge of +1, by 0.07 eV in PBEsol. Its other charges were started only there, and on another site its levels may differ.", "As the Fermi level rises through the gap, the defect's charge goes from +1 to 0, then −1. (+1/0) lies 1.19 eV above the valence-band top and 5.32 eV below the conduction-band bottom. (0/−1) lies 5.12 eV above the valence-band top and 1.40 eV below the conduction-band bottom.", "Counting from the valence-band top, the study from r²SCAN's energies, in the same gap, has (+2/+1) at 0.12 eV; (+1/0) at 1.70 eV; (0/−1) at 4.92 eV.", "At a charge of +1, with four unpaired electrons and 83% of the atoms' spin on one Co, it has 5 O at 1.92 to 2.11 Å, where Ca had 7 O at 2.32 to 2.82 Å (of which 2 O are now 2.95 to 3.09 Å away), and lies 0.4 Å off the site, and one O atom has moved 0.8 Å towards the defect's site. At a charge of 0, with three unpaired electrons and 95% of the atoms' spin on one Co, it has 5 O at 2.09 to 2.20 Å, where Ca had 7 O at 2.32 to 2.82 Å (of which 2 O are now 2.90 to 3.05 Å away), and lies 0.3 Å off the site. At a charge of −1, with two unpaired electrons and 98% of the atoms' spin on one Co, it has 4 O at 2.14 to 2.20 Å, where Ca had 7 O at 2.32 to 2.82 Å (of which 3 O are now 2.94 to 3.30 Å away), and lies 0.5 Å off the site.", "HSE06 often makes so wide a gap too narrow, by a few tenths of an eV or, in the widest, by over 2 eV, so levels may lie further from one edge or both than is given, and one just inside the true gap may be missed."]}, "run_times": {"this_property": ["Our DFT code, r²SCAN single point (30 atoms, 24 k-points): 13 s on 4 vCPUs (AMD EPYC).", "Our DFT code, HSE06 single point with band energies (30 atoms, 18 k-points, bands at 3 k-points): 3.0 min on 16 vCPUs (AMD EPYC).", "Our DFT code, r²SCAN single point with band energies (30 atoms, 60 k-points, bands at 4 k-points): 13 s on 16 vCPUs (AMD EPYC).", "Our DFT code, r²SCAN DFPT Γ-point phonons, permittivity and Born charges with their ground state (30 atoms, 24 k-points, further k-points of its own for the field's response): 80 s on 16 vCPUs (AMD EPYC).", "pydefect, finite-size charge corrections, 34 runs: 2 to 3 s each on 4 vCPUs (AMD EPYC), summing to 82 s.", "Its runs, timed or not, include those on the perfect crystal, and the semilocal search for the defect's structures."]}}